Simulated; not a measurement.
{"formula": "Ba2LaTaO6", "space_group": "R-3", "property": "band gap under pressure", "method": {"name": "r²SCAN, from cells of slightly less and more volume with the shape and atoms relaxed, at 0 K", "program": "dft", "known_error": "In our tests of r²SCAN on nine mostly stiff crystals without moments, the gap's dE/d ln V was on average 1.0 eV from the measured one and its dE/dP 7 meV per GPa, though a soft crystal's error per GPa can be many times that."}, "notes": ["The slopes leave out spin–orbit coupling, which can change them.", "The remaining notes are on the crystal's structure and ground state.", "In a wide-gap oxide of Ti, V, Nb, Ta, Mo or W, the gap in r²SCAN is typically 0 to 15% below the measured edge of absorption, by our tests."], "caution": "Some of these results are doubtful; see the notes after them.", "values": {"gap_slope_with_pressure_meV_per_GPa": 12.8, "gap_slope_with_log_volume_eV": -1.67, "least_direct_gap_slope_with_log_volume_eV": -3.2, "hydrostatic_bulk_modulus_GPa": 131}, "structure": {"cell": {"a": 6.156, "c": 14.806}, "sites": [["Ba", "6c", 0, 0, 0.2525], ["La", "3a", 0, 0, 0], ["Ta", "3b", 0, 0, 0.5], ["O", "18f", 0.034, 0.4571, 0.2444]], "relaxed_in": "r²SCAN", "starting_structure": "a calculated one from the Materials Project"}, "ground_state": {"method": "r²SCAN", "program": "dft", "energy_above_hull_meV_per_atom": 0, "band_gap_eV": 4.21, "band_gap_with_spin_orbit_eV": 4.17, "magnetic_order": "none"}, "notes_on_the_results": {"notes": ["With 2% less and more volume (steps of 0.02 in ln V), and the shape and atoms relaxed, the pressure changes by +2.72 and −2.51 GPa, which is a bulk modulus of 131 GPa. Each 1% of volume changes a by 0.28% and c by 0.44%.", "The r²SCAN gap changes by +32 meV when squeezed and by −35 meV when stretched, so dE/d ln V is −1.67 eV and dE/dP is 12.8 meV per GPa.", "The least direct gap changes by +64 meV when squeezed and by −65 meV when stretched, so its dE/d ln V is −3.20 eV and its dE/dP is 24.5 meV per GPa.", "Its elastic constants didn't settle whether the structure is mechanically stable, and these results are for it with its symmetry kept."]}, "run_times": {"this_property": ["r²SCAN relaxation in a fixed cell, 5 runs (10 atoms, 6×6×6 k-mesh): from 6 s (1 step) to 18 s (4 steps) on 16 vCPUs, summing to 50 s.", "r²SCAN single point with band energies, 3 runs (10 atoms, 4×4×4 k-mesh, bands at 45 k-points): 8 s each on 4 vCPUs (AMD EPYC), summing to 24 s.", "Together these used 15 vCPU-minutes."]}}